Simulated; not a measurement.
{"formula": "CaSbAsO6", "space_group": "P-31c", "property": "infrared spectrum", "method": {"name": "r²SCAN, from the harmonic vibrations at Γ and the Born charges", "program": "dft", "known_error": "In our tests of r²SCAN on 200 measured infrared and Raman lines of 41 crystals, half of the frequencies were within 1.6% and nine in ten within 7%, soft ones worst, but no intensity was compared with a measurement."}, "notes": ["By symmetry, the optical modes are 3A1g + 8Eg, seen in Raman spectra alone; 5A2u + 9Eu, seen in infrared spectra alone; and 4A1u + 5A2g, seen in neither.", "Only a few kinds of bond are examined in naming a mode's motion, so it may also stretch others.", "The lines are at their harmonic, transverse frequencies. Stability away from Γ wasn't calculated. Intensities are areas, averaged over directions and for a mole of the formula as it's written. A relative one has the largest as 100, and is null where symmetry forbids the line. Brackets give the direction of the field that is absorbed. Only the main shares of the kinetic energy are given.", "The values leave out spin–orbit coupling.", "The remaining notes are on the crystal's structure and ground state.", "The gap in r²SCAN is typically 20 to 30% too narrow, by our tests."], "structure": {"cell": {"a": 5.058, "c": 10.092}, "sites": [["Ca", "2b", 0, 0, 0], ["Sb", "2c", "1/3", "2/3", 0.25], ["As", "2d", "2/3", "1/3", 0.25], ["O", "12i", 0.021, 0.3829, 0.6453]], "relaxed_in": "r²SCAN", "starting_structure": "a calculated one from the Alexandria database"}, "values": {"infrared_active_lines": 14, "strongest_line_cm-1": 526, "its_intensity_km_per_mol": 2552, "total_intensity_km_per_mol": 5875, "highest_polar_longitudinal_frequency_cm-1": 734, "lines": [{"frequency_cm-1": 74, "symmetry": "Eg", "relative_intensity": null, "raman_active": true, "kinetic_energy": "Sb 43%, O 31%, As 26%"}, {"frequency_cm-1": 111, "symmetry": "A2g", "relative_intensity": null, "raman_active": false, "kinetic_energy": "Sb 55%, O 28%, As 16%"}, {"frequency_cm-1": 167, "symmetry": "A2u (∥ c)", "relative_intensity": 1, "raman_active": false, "kinetic_energy": "As 40%, Sb 39%, O 19%"}, {"frequency_cm-1": 168, "symmetry": "A2g", "relative_intensity": null, "raman_active": false, "kinetic_energy": "As 53%, Sb 33%"}, {"frequency_cm-1": 176, "symmetry": "Eu (⊥ c)", "relative_intensity": 0, "raman_active": false, "kinetic_energy": "Ca 98%"}, {"frequency_cm-1": 194, "symmetry": "Eu (⊥ c)", "relative_intensity": 12, "raman_active": false, "kinetic_energy": "Ca 87%"}, {"frequency_cm-1": 209, "symmetry": "A2u (∥ c)", "relative_intensity": 9, "raman_active": false, "kinetic_energy": "Ca 64%, O 23%"}, {"frequency_cm-1": 233, "symmetry": "Eu (⊥ c)", "relative_intensity": 2, "raman_active": false, "kinetic_energy": "O 96%"}, {"frequency_cm-1": 253, "symmetry": "Eg", "relative_intensity": null, "raman_active": true, "kinetic_energy": "O 95%"}, {"frequency_cm-1": 282, "symmetry": "A1u", "relative_intensity": null, "raman_active": false, "kinetic_energy": "Ca 97%"}, {"frequency_cm-1": 319, "symmetry": "A2g", "relative_intensity": null, "raman_active": false, "kinetic_energy": "O 88%"}, {"frequency_cm-1": 326, "symmetry": "A2u (∥ c)", "relative_intensity": 2, "raman_active": false, "kinetic_energy": "O 65%, Ca 22%"}, {"frequency_cm-1": 327, "symmetry": "Eu (⊥ c)", "relative_intensity": 39, "raman_active": false, "kinetic_energy": "O 70%, Sb 29%"}, {"frequency_cm-1": 336, "symmetry": "Eg", "relative_intensity": null, "raman_active": true, "kinetic_energy": "O 67%, Sb 32%"}, {"frequency_cm-1": 347, "symmetry": "A1u", "relative_intensity": null, "raman_active": false, "kinetic_energy": "O 100%"}, {"frequency_cm-1": 362, "symmetry": "A1g", "relative_intensity": null, "raman_active": true, "kinetic_energy": "O 100%"}, {"frequency_cm-1": 379, "symmetry": "Eu (⊥ c)", "relative_intensity": 12, "raman_active": false, "kinetic_energy": "As 62%, O 19%, Sb 18%"}, {"frequency_cm-1": 382, "symmetry": "Eg", "relative_intensity": null, "raman_active": true, "kinetic_energy": "As 61%, O 25%"}, {"frequency_cm-1": 492, "symmetry": "Eu (⊥ c)", "relative_intensity": 12, "raman_active": false, "kinetic_energy": "O 98%", "motion": "stretches As–O"}, {"frequency_cm-1": 502, "symmetry": "Eg", "relative_intensity": null, "raman_active": true, "kinetic_energy": "O 99%", "motion": "stretches As–O"}, {"frequency_cm-1": 526, "symmetry": "Eu (⊥ c)", "relative_intensity": 100, "raman_active": false, "kinetic_energy": "O 86%", "motion": "stretches As–O"}, {"frequency_cm-1": 538, "symmetry": "Eg", "relative_intensity": null, "raman_active": true, "kinetic_energy": "O 87%", "motion": "stretches As–O"}, {"frequency_cm-1": 579, "symmetry": "Eg", "relative_intensity": null, "raman_active": true, "kinetic_energy": "O 99%"}, {"frequency_cm-1": 580, "symmetry": "Eu (⊥ c)", "relative_intensity": 0, "raman_active": false, "kinetic_energy": "O 100%"}, {"frequency_cm-1": 591, "symmetry": "A2u (∥ c)", "relative_intensity": 26, "raman_active": false, "kinetic_energy": "O 76%, As 20%", "motion": "stretches As–O"}, {"frequency_cm-1": 615, "symmetry": "A2g", "relative_intensity": null, "raman_active": false, "kinetic_energy": "O 95%", "motion": "stretches As–O"}, {"frequency_cm-1": 641, "symmetry": "A2u (∥ c)", "relative_intensity": 12, "raman_active": false, "kinetic_energy": "O 87%"}, {"frequency_cm-1": 676, "symmetry": "A1g", "relative_intensity": null, "raman_active": true, "kinetic_energy": "O 100%", "motion": "stretches As–O"}, {"frequency_cm-1": 680, "symmetry": "A1u", "relative_intensity": null, "raman_active": false, "kinetic_energy": "O 100%", "motion": "stretches As–O"}, {"frequency_cm-1": 700, "symmetry": "A1g", "relative_intensity": null, "raman_active": true, "kinetic_energy": "O 100%"}, {"frequency_cm-1": 704, "symmetry": "A1u", "relative_intensity": null, "raman_active": false, "kinetic_energy": "O 98%"}, {"frequency_cm-1": 707, "symmetry": "Eu (⊥ c)", "relative_intensity": 2, "raman_active": false, "kinetic_energy": "O 97%"}, {"frequency_cm-1": 709, "symmetry": "Eg", "relative_intensity": null, "raman_active": true, "kinetic_energy": "O 97%"}, {"frequency_cm-1": 731, "symmetry": "A2g", "relative_intensity": null, "raman_active": false, "kinetic_energy": "O 74%, As 15%"}]}, "ground_state": {"method": "r²SCAN", "program": "dft", "energy_above_hull_meV_per_atom": 15, "magnetic_order": "none"}, "notes_on_the_results": {"notes": ["The Born charges, as means over directions and each element's atoms, are 2.63 for Ca, 4.29 for Sb, 4.28 for As and −1.87 for O. A line's dipole needn't follow from the mean Born charges, since their principal values run from 2.92 to 4.98 for Sb, from 2.94 to 4.96 for As and from −2.48 to −1.17 for O."]}, "run_times": {"this_property": ["r²SCAN DFPT Γ-point phonons, permittivity and Born charges with their ground state (18 atoms, 48 k-points, further k-points of its own for the field's response): 34 s on 16 vCPUs (Intel Xeon)."]}}